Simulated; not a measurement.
{"formula": "LiCdP", "space_group": "F-43m", "property": "relaxed structure and ground state", "method": {"name": "AM05", "program": "VASP 6.6.1", "in_general": "The crystal is relaxed with density functional theory in VASP, a plane-wave PAW code, using AM05, a GGA functional, with spin. DFT starts from a learned potential's guess (PET-MAD or PET-OMat) where that lies near the starting structure, and from the starting structure too where the guess goes far. A few collinear magnetic orders are tried wherever a moment survives, and the relaxation keeps the starting symmetry unless such an order lowers it. All this is at 0 K, for perfectly ordered crystals, without zero-point energy, spin–orbit coupling, a Hubbard U or long-range dispersion forces. VASP gives the energies, forces and stresses, and our own optimiser moves the atoms and the cell, with the stress corrected for the finite cutoff."}, "structure": {"cell": {"a": 6.042}, "sites": [["Li", "4a", 0, 0, 0], ["Cd", "4b", 0.5, 0.5, 0.5], ["P", "4c", 0.25, 0.25, 0.25]], "relaxed_in": "AM05", "starting_structure": "a calculated one from the Open Quantum Materials Database", "before_relaxation": {"space_group": "F-43m", "cell": {"a": 6.094}, "sites": [["Li", "4a", 0, 0, 0], ["Cd", "4b", 0.5, 0.5, 0.5], ["P", "4c", 0.25, 0.25, 0.25]]}}, "values": {"volume_Å3_per_atom": 18.38, "density_g_per_cm3": 4.53, "formation_energy_eV_per_atom": -0.454, "band_gap_eV": 0.73, "least_direct_gap_eV": 0.73, "magnetic_order": "none"}, "notes_on_the_results": {"notes": ["Relaxed LiCdP: space group F-43m, 3 atoms in the primitive cell, 18.38 Å³ per atom, 4.53 g/cm³", "Neighbours: Li has 4 P at 2.62 Å and 6 Cd at 3.02 Å [LiP₄ tetrahedron]. Cd has 4 P at 2.62 Å and 6 Li at 3.02 Å [CdP₄ tetrahedron]. P has 4 Cd at 2.62 Å and 4 Li at 2.62 Å [PCd₄Li₄ cube].", "Formation energy: −0.454 eV per atom, from bcc Li (space group Im-3m), hcp Cd (space group P6_3/mmc) and black P (space group Cmce; measured enthalpies usually start from red P or else from white P, which lies higher).", "Magnetism: no moments survive from a start with parallel spins.", "Band gap (AM05): 0.73 eV, direct, at Γ."]}, "run_times": {"this_calculation": ["The learned potential PET-MAD, first guess at the structure, which DFT may not use (3 atoms): 7 s on 4 vCPUs (AMD EPYC).", "VASP, AM05 single point, 3 runs (3 atoms): from 9 s (8×8×8 k-mesh) to 16 s (7×7×7 k-mesh) on 16 vCPUs, summing to 40 s.", "The learned potential PET-OMat, finite-difference Hessian to precondition DFT's relaxation (3 atoms): 9 s on 4 vCPUs (Intel Xeon).", "VASP, AM05 relaxation (3 atoms, 6×6×6 k-mesh, 3 steps): 18 s on 16 vCPUs (Intel Xeon).", "VASP, AM05 single point with band energies (3 atoms, 7×7×7 k-mesh, bands at 91 k-points): 22 s on 16 vCPUs (AMD EPYC).", "Together these used 22 vCPU-minutes."]}}